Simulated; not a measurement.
{"title": "Si₂H₆(g) → Si₂H₅* + H*, at the two atoms of one dimer (bare Ge and bare Ga) on Ge(001)-2×1", "sort": "dissociative adsorption", "process": "epitaxy on Ge from the vapour, or its doping, pretreatment or contamination", "equation": "Si₂H₆(g) → Si₂H₅* + H*", "surface": "Ge(001)-2×1: rows of dimers, eight to a cell. It is clean. The site is the two atoms of one dimer (Ge and Ga), which are bare. In the equation, * marks a group on the surface.", "molecules": ["disilane"], "series": [{"series": "dissociative adsorption, as the site's atoms change (reaction: Si₂H₆(g) → Si₂H₅* + H*; crystal: Ge; face: (001)-2×1; cover of the other sites: none; site: the two atoms of one dimer)", "what_changes": "the site's atoms", "here": "at the two atoms of one dimer (bare Ge and bare Ga)"}, {"series": "dissociative adsorption, as the reaction changes (crystal: Ge; face: (001)-2×1; cover of the other sites: none; at the two atoms of one dimer (bare Ge and bare Ga))", "what_changes": "the reaction", "here": "Si₂H₆(g) → Si₂H₅* + H*"}], "method": {"slab": "The slab has 7 atomic layers, and was built at the bulk's r²SCAN+rVV10 lattice constants. Its lowest two layers are held, as is the underside's ending of H. The top's reconstruction and cover were chosen, and weren't tested against others. For this record DFT relaxed all but the 64 held atoms of the slab's 144 (GaGe₁₁₁H₃₂), in a periodic cell of 16.00 by 16.00 Å at 90° (2.56 nm²) that is 27.5 Å high.", "dft": "Plane-wave PAW DFT in our DFT code, with a cutoff of 510 eV (around which the plane waves fade out), the single k-point (0.25, 0.25), Gaussian smearing of 0.02 eV and a dipole correction. Each gas is one molecule in a box, at the same cutoff. Structures were converged on r²SCAN+rVV10's own forces, to 0.03 eV/Å unless a doubt says otherwise, by our optimiser, in which a learned potential only chooses the next point. Each energy is then a single point with a search for lower electronic states, magnetic ones included. The values in HSE06-D3(BJ), rev-vdW-DF2 and RPBE are such single points on r²SCAN+rVV10's structures, and not those methods' own minima or saddles. RPBE has no dispersion term, so can put a state that dispersion binds, as it does a large adsorbed molecule, far too high.", "search": "Paths were searched with the potential PET-MAD (PET-MAD-S 1.6, learned from r²SCAN without spin), with D3(BJ) added. From 2 choices of reacting atoms it relaxed 368 poses with the bonds half made, tried to climb from 53 of them to saddles, and drove the bonds from 30 other starts, and found 42 paths, repeats included. The choices were of these sorts: Si₂H₅ goes to the Ge atom and H to the Ga atom; Si₂H₅ goes to the Ga atom and H to the Ge atom. Some of those tries were on this slab with its other bare atoms of group IV capped by H, since the potential can let them catch the fragments. A saddle from there was only a first guess on the bare slab. 6 of the lowest paths were then tried in DFT. The record gives one that runs downhill from the gas if there is one, and otherwise the lowest, preferring those without side reactions. Each saddle has a negative curvature in DFT, and was followed down on both sides. A lower path, or another reaction altogether, may exist. Any barrier between the gas and the path's start wasn't searched for in DFT.", "zero_point_terms": "They are harmonic, from the vibrations of 14 atoms at and around the reacting bonds, with all the others held. Each is for r²SCAN+rVV10's own states, and needn't suit a method whose value is between others.", "warnings": "The optimiser's points go through the program's interface for dynamics, which can warn of a trajectory's energy whenever the search jumps to an unrelated structure. A real change of electronic state at a given structure shows against its single point, and is then listed as a doubt."}, "known_errors": ["This sort of step missed our check against measurements. Against 3 measured activation energies of hydrides' and HCl's sticking on Si(001) and Ge(001), with zero-point terms added and the lowest of our mechanisms for each, r²SCAN+rVV10 was off by 0.33 eV on average (98% of their mean size), and too low in each. On the same structures the error was 0.26 eV (77%) in HSE06-D3(BJ), 0.21 eV (62%) in rev-vdW-DF2, 0.19 eV (57%) in RPBE. An apparent activation energy of sticking is only a rough measure of the saddle's energy from the gas.", "In 94 random steps of this kind, a second search with two to four times the tries found a path more than 0.1 eV lower, or one with no barrier, in 6, where barriers averaged 1.0 eV. Six slower ones hadn't ended, and neither search can find a mechanism that wasn't among its routes.", "On our structures, mostly of non-metals, VASP's single points repeated 133 of r²SCAN+rVV10's barriers to 0.008 eV on average (1% of their mean size), and 159 reaction energies to 0.012 eV (1%). A finer k-mesh moved such values by under 0.01 eV on average (under 1%), and by 0.17 eV at most.", "Energies are electronic ones, extrapolated to no smearing, with no zero-point, thermal or entropy terms and no spin–orbit coupling. They hold for this slab and coverage, and the slab's size wasn't varied for this case."], "doubts": ["Some of these results are doubtful; see the notes after them."], "reacting_bonds": {"site_and_mechanism": "Si₂H₅ goes to the Ge atom and H to the Ga atom", "bonds_to_form": ["Si146–Ge11", "H147–Ga12"], "bonds_to_break": ["Si146–H147"]}, "outcome": "One saddle was found on the path.", "values": [{"quantity": "barrier", "definition": "The energy of the saddle less that of the adsorbed complex. The path itself starts 0.16 eV above the latter, and no barrier between those two was calculated.", "eV": {"r²SCAN+rVV10": 0.68, "HSE06-D3(BJ)": 0.73, "rev-vdW-DF2": 0.72, "RPBE": 0.6}, "agreement": "The slab's 3 methods with dispersion span 0.05 eV, or 7% of r²SCAN+rVV10's value.", "zero_point_term_to_add_eV": {"r²SCAN+rVV10": -0.03}}, {"quantity": "saddle's energy from the gas", "definition": "The energy of the saddle less that of the reactants apart. It's negative where the saddle lies below the gas's level.", "eV": {"r²SCAN+rVV10": 0.12, "HSE06-D3(BJ)": 0.0, "rev-vdW-DF2": 0.26, "RPBE": 0.86}, "agreement": "The slab's 3 methods with dispersion span 0.26 eV, or 217% of r²SCAN+rVV10's value. RPBE, without dispersion, has the same sign as r²SCAN+rVV10.", "zero_point_term_to_add_eV": {"r²SCAN+rVV10": -0.02}}, {"quantity": "reverse barrier", "definition": "The energy of the saddle less that of the path's end.", "eV": {"r²SCAN+rVV10": 1.31, "HSE06-D3(BJ)": 1.35, "rev-vdW-DF2": 1.16, "RPBE": 1.14}, "agreement": "The slab's 3 methods with dispersion span 0.19 eV, or 15% of r²SCAN+rVV10's value.", "zero_point_term_to_add_eV": {"r²SCAN+rVV10": -0.02}}, {"quantity": "largest rise", "definition": "Each method's own largest rise from one state to a later one, between the reactants and the products, among the states that it calculated. In r²SCAN+rVV10 it's from the adsorbed complex to the saddle.", "eV": {"r²SCAN+rVV10": 0.68, "HSE06-D3(BJ)": 0.73, "rev-vdW-DF2": 0.72, "RPBE": 0.86}, "agreement": "The slab's 3 methods with dispersion span 0.05 eV, or 7% of r²SCAN+rVV10's value.", "zero_point_term_to_add_eV": {"r²SCAN+rVV10": -0.03}}, {"quantity": "adsorption energy", "definition": "The energy of the adsorbed complex less that of the reactants apart. It's negative where the gas binds, before it reacts. Only places near the reacting sites were searched.", "eV": {"r²SCAN+rVV10": -0.55, "HSE06-D3(BJ)": -0.74, "rev-vdW-DF2": -0.46, "RPBE": 0.26}, "agreement": "The slab's 3 methods with dispersion agree on the sign, and span 0.28 eV, or 51% of r²SCAN+rVV10's value. RPBE, without dispersion, has the opposite sign to r²SCAN+rVV10.", "zero_point_term_to_add_eV": {"r²SCAN+rVV10": 0.02}}, {"quantity": "reaction energy", "definition": "The energy of the path's end less that of the reactants apart. It's negative where the step releases energy. The product is the minimum in which this path ends, and may not be the lowest.", "eV": {"r²SCAN+rVV10": -1.19, "HSE06-D3(BJ)": -1.36, "rev-vdW-DF2": -0.91, "RPBE": -0.28}, "agreement": "The slab's 3 methods with dispersion agree on the sign, and span 0.45 eV, or 38% of r²SCAN+rVV10's value. RPBE, without dispersion, has the same sign as r²SCAN+rVV10.", "zero_point_term_to_add_eV": {"r²SCAN+rVV10": 0.0}}, {"quantity": "reaction energy to the lowest product found", "definition": "The same equation's energy, to the lowest product of a separate search over sites and conformers, which a learned potential proposed and DFT relaxed. No path to that product was calculated. This case's series take this value. Its route or site, before it relaxed: Si₂H₅ goes to the Ga atom and H to the Ge atom. In it Ge11 is bonded to H147, Ge23, Ge27 and Ga12; Ga12 is bonded to Si146, Ge28, Ge24 and Ge11; Si146 is bonded to H148, H149, Si145 and Ga12; H147 is bonded to Ge11.", "eV": {"r²SCAN+rVV10": -1.29, "HSE06-D3(BJ)": -1.45, "rev-vdW-DF2": -0.99, "RPBE": -0.37}, "agreement": "The slab's 3 methods with dispersion agree on the sign, and span 0.46 eV, or 36% of r²SCAN+rVV10's value. RPBE, without dispersion, has the same sign as r²SCAN+rVV10."}], "rate_constants": {"about": "log₁₀ of rates in s⁻¹ over one saddle at one site, by harmonic transition-state theory. Each takes its method's energies, and r²SCAN+rVV10's quantum vibrations of the atoms that the zero-point terms cover, with those under 50 cm⁻¹ raised to that. The spread is that of the methods with dispersion. It isn't the whole error, since tunnelling, other paths, anharmonic motion and the other atoms' entropy are left out. None is given where a barrier is too low for the theory, or from a molecule that the method binds by under 3kT. They haven't been checked against measurements, and aren't rates of growth or etching.", "tables": [{"of": "From the gas over the saddle. It's for a free site and an ideal gas at 1 Torr, and holds while adsorbed molecules mostly desorb again. None is given where they would mostly fill the site.", "rates": [{"celsius": 300, "log10_per_second": {"r²SCAN+rVV10": 0.4, "HSE06-D3(BJ)": 1.5, "rev-vdW-DF2": -0.8, "RPBE": -6.0}, "spread_in_decades": 2.3}, {"celsius": 400, "log10_per_second": {"r²SCAN+rVV10": 0.6, "HSE06-D3(BJ)": 1.6, "rev-vdW-DF2": -0.4, "RPBE": -4.8}, "spread_in_decades": 2.0}, {"celsius": 500, "log10_per_second": {"r²SCAN+rVV10": 0.8, "HSE06-D3(BJ)": 1.7, "rev-vdW-DF2": 0.0, "RPBE": -3.9}, "spread_in_decades": 1.7}]}, {"of": "From the adsorbed complex over the saddle. The molecule can desorb instead, so this doesn't rank gases by how readily they react.", "rates": [{"celsius": 300, "log10_per_second": {"r²SCAN+rVV10": 6.5, "HSE06-D3(BJ)": 6.0, "rev-vdW-DF2": 6.1, "RPBE": null}, "spread_in_decades": 0.5}, {"celsius": 400, "log10_per_second": {"r²SCAN+rVV10": 7.3, "HSE06-D3(BJ)": 6.9, "rev-vdW-DF2": 7.0, "RPBE": null}, "spread_in_decades": 0.4}, {"celsius": 500, "log10_per_second": {"r²SCAN+rVV10": 8.0, "HSE06-D3(BJ)": 7.6, "rev-vdW-DF2": 7.7, "RPBE": null}, "spread_in_decades": 0.4}]}, {"of": "Backwards from the path's end over the saddle.", "rates": [{"celsius": 300, "log10_per_second": {"r²SCAN+rVV10": 1.5, "HSE06-D3(BJ)": 1.1, "rev-vdW-DF2": 2.8, "RPBE": 3.0}, "spread_in_decades": 1.7}, {"celsius": 400, "log10_per_second": {"r²SCAN+rVV10": 3.2, "HSE06-D3(BJ)": 2.9, "rev-vdW-DF2": 4.3, "RPBE": 4.5}, "spread_in_decades": 1.4}, {"celsius": 500, "log10_per_second": {"r²SCAN+rVV10": 4.4, "HSE06-D3(BJ)": 4.2, "rev-vdW-DF2": 5.4, "RPBE": 5.6}, "spread_in_decades": 1.2}]}]}, "notes": ["HSE06-D3(BJ)'s values are less sure, since the program warned of the adsorbed complex (dispersion reference change)."], "states": {"about": "All of these are r²SCAN+rVV10's, unless a key names another method. An atom's number is its place in the cell, and a bonded neighbour is any atom within about 1.3 times the sum of the covalent radii, which at a saddle can be a mere contact. Energies count from the surface before the step, with any arriving gas far away. An imaginary wavenumber is from DFT's curvature along a direction that the optimiser's model gave, so its size is a lower limit. Stiff vibrations are the harmonic ones above 1300 cm⁻¹, of the atoms around the reacting bonds alone. Bader's charges are left out where their basins were doubtful, and on a slab with covalent bonds between like atoms, where their signs can mislead. Löwdin's are on another scale, and are too positive by the electrons that their orbitals miss, as their mean shows. Atoms' moments are Hirshfeld's. A slab's gap and edges are those of the whole thin slab at its k-points, surface states and underside included, so they aren't the material's own. Those points omit Γ, so they can overstate even the slab's gap, and serve only to compare states. Where a molecule has no bound empty level, its LUMO is a state of its box. The dipole is the whole cell's, and is positive where its positive end is on top.", "in_order": [{"state": "the surface before the step", "is": "a minimum", "bonded_neighbours_Å": {"Ge11": "Ga12 2.46, Ge27 2.47, Ge23 2.47", "Ga12": "Ge28 2.43, Ge24 2.43, Ge11 2.46"}, "loewdin_charges_e": {"Ge11": -0.01, "Ga12": 0.13, "mean of all atoms": 0.03}, "moments_muB": {"cell": 1.0, "Ge11": 0.51}, "gap_eV": {"r²SCAN+rVV10": 0.59, "HSE06-D3(BJ)": 0.91}, "band_edges_from_the_vacuum_eV": {"r²SCAN+rVV10": {"highest_filled": -4.95, "lowest_empty": -4.36}, "HSE06-D3(BJ)": {"highest_filled": -5.02, "lowest_empty": -4.11}}, "dipole_e_Å": -0.05}, {"state": "the arriving gas", "is": "a molecule of Si₂H₆", "lengths_Å": {"Si146–H147": 1.48}, "stiff_vibrations_per_cm": [2209, 2214, 2215, 2216, 2224, 2225], "bonded_neighbours_Å": {"Si146": "H149 1.48, H148 1.48, H147 1.48, Si145 2.34", "H147": "Si146 1.48"}, "loewdin_charges_e": {"Si146": 0.4, "H147": -0.07, "mean of all atoms": 0.05}, "homo_lumo_gap_eV": {"r²SCAN+rVV10": 7.19, "HSE06-D3(BJ)": 7.45}}, {"state": "the adsorbed complex", "is": "a minimum off the path, the lowest that was found with the gas whole, which may lie at another site", "energy_eV": -0.55, "lengths_Å": {"Si146–H147": 1.48, "H151–Ge3": 1.96, "Si145–Ge3": 3.21}, "stiff_vibrations_per_cm": [1865, 2208, 2213, 2223, 2227, 2240], "bonded_neighbours_Å": {"Ge3": "H151 1.96, Ge31 2.46, Ge19 2.46, Ge4 2.57", "Si145": "H150 1.48, H152 1.48, H151 1.54, Si146 2.34", "Si146": "H147 1.48, H149 1.48, H148 1.48, Si145 2.34", "H147": "Si146 1.48", "H151": "Si145 1.54, Ge3 1.96"}, "loewdin_charges_e": {"Ge3": 0.18, "Si145": 0.46, "Si146": 0.39, "H147": -0.05, "H151": -0.07, "mean of all atoms": 0.03}, "moments_muB": {"cell": 1.0, "Ge11": 0.51}, "gap_eV": {"r²SCAN+rVV10": 0.58, "HSE06-D3(BJ)": 0.92}, "dipole_e_Å": 0.2, "other_bonds_since_the_reactants": "Ge3–H151 formed"}, {"state": "the path's start", "is": "a minimum", "energy_eV": -0.4, "lengths_Å": {"Si146–Ge11": 3.8, "H147–Ga12": 2.02, "Si146–H147": 1.53}}, {"state": "the saddle", "is": "a saddle", "energy_eV": 0.12, "lengths_Å": {"Si146–Ge11": 2.79, "H147–Ga12": 1.71, "Si146–H147": 1.69}, "angles_deg": {"H147–Si146–Ge11": 84, "Si146–H147–Ga12": 114}, "imaginary_wavenumber_per_cm": 195, "stiff_vibrations_per_cm": [1495, 2116, 2149, 2204, 2207, 2218], "bonded_neighbours_Å": {"Ge11": "Ge27 2.44, Ge23 2.44, Ga12 2.47, Si146 2.79", "Ga12": "H147 1.71, Ge24 2.44, Ge28 2.44, Ge11 2.47, Si146 2.86", "Si146": "H148 1.48, H149 1.50, H147 1.69, Si145 2.38, Ge11 2.79, Ga12 2.86", "H147": "Si146 1.69, Ga12 1.71"}, "loewdin_charges_e": {"Ge11": -0.05, "Ga12": 0.06, "Si146": 0.44, "H147": -0.07, "mean of all atoms": 0.03}, "moments_muB": {"cell": 1.0, "Ge11": 0.29, "Si145": 0.11}, "gap_eV": {"r²SCAN+rVV10": 0.39, "HSE06-D3(BJ)": 0.69}, "dipole_e_Å": 0.02}, {"state": "the path's end", "is": "a minimum", "energy_eV": -1.19, "lengths_Å": {"Si146–Ge11": 2.39, "H147–Ga12": 1.55, "Si146–H147": 4.52}, "stiff_vibrations_per_cm": [1935, 2161, 2178, 2183, 2201, 2217], "bonded_neighbours_Å": {"Ge11": "Si146 2.39, Ge23 2.45, Ge27 2.46, Ga12 2.50", "Ga12": "H147 1.55, Ge28 2.49, Ge11 2.50, Ge24 2.50", "Si146": "H148 1.49, H149 1.49, Si145 2.34, Ge11 2.39", "H147": "Ga12 1.55"}, "loewdin_charges_e": {"Ge11": -0.06, "Ga12": 0.03, "Si146": 0.28, "H147": -0.08, "mean of all atoms": 0.03}, "moments_muB": {"cell": 1.0, "Ge7": 0.46}, "gap_eV": {"r²SCAN+rVV10": 0.52, "HSE06-D3(BJ)": 0.81}, "dipole_e_Å": -0.14}]}, "structures": {"about": "Positions in Å of the reacting groups and the atoms that hold them, with the vacuum along +z. The slab is periodic in its plane, so two bonded atoms may be printed a cell apart. The minima and saddles are r²SCAN+rVV10's.", "the path's start": "Ge11 8.55 8.00 15.35; Ga12 11.02 8.00 15.10; Ge23 8.07 5.91 14.15; Ge24 11.96 5.97 14.14; Ge27 8.07 10.09 14.14; Ge28 11.96 10.02 14.12; Si145 9.36 7.14 18.88; Si146 11.05 8.60 18.15; H147 11.77 7.97 16.97; H148 10.55 9.92 17.69; H149 12.13 8.80 19.15; H150 8.05 7.84 18.91; H151 9.30 5.97 17.98; H152 9.70 6.68 20.25", "the saddle": "Ge11 8.68 8.01 15.10; Ga12 11.16 7.98 15.17; Ge23 8.07 5.87 14.11; Ge24 11.94 5.94 14.10; Ge27 8.07 10.14 14.11; Ge28 11.94 10.04 14.13; Si145 7.48 7.82 18.08; Si146 9.78 8.28 17.66; H147 11.23 7.91 16.89; H148 9.98 9.75 17.70; H149 10.44 7.65 18.85; H150 6.63 8.84 17.41; H151 7.11 6.47 17.61; H152 7.25 7.89 19.55", "the path's end": "Ge11 8.66 8.04 15.42; Ga12 11.15 8.03 15.61; Ge23 8.08 6.09 14.06; Ge24 11.94 6.15 14.15; Ge27 8.10 10.06 14.13; Ge28 11.90 9.90 14.16; Si145 6.17 9.80 17.96; Si146 7.28 7.83 17.36; H147 11.79 7.99 17.03; H148 8.08 7.35 18.52; H149 6.26 6.77 17.07; H150 5.63 10.50 16.76; H151 5.03 9.50 18.87; H152 7.10 10.73 18.66"}, "notes_on_the_results": {"doubts": ["The program warned of the lowest product in HSE06-D3(BJ) (dispersion reference change)."]}, "run_times": ["relaxations with the learned potential PET-MAD and D3(BJ) (144 atoms): 150 s on 8 vCPUs (AMD EPYC).", "r²SCAN+rVV10 relaxation in our DFT code, with the learned potential PET-MAD choosing the steps, 9 runs (144 to 152 atoms): 513 to 1,664 s each on 16 vCPUs (AMD EPYC, Intel Xeon).", "r²SCAN+rVV10 single point in our DFT code, with a search for lower electronic states, 13 runs (144 to 152 atoms): 372 to 1,955 s each on 16 vCPUs (AMD EPYC, AMD EPYC 9755, Intel Xeon, Intel Xeon Platinum 8259CL).", "a run of our DFT code that needed more memory (144 atoms): 912 s on 16 vCPUs (AMD EPYC).", "r²SCAN+rVV10 relaxation in our DFT code, with the learned potential PET-MAD choosing the steps (144 atoms): 666 s on 32 vCPUs (AMD EPYC).", "search for the step's paths with the learned potential PET-MAD and D3(BJ), 3 runs (152 to 166 atoms): 2,054 to 3,939 s each on 16 vCPUs (AMD EPYC, Intel Xeon).", "r²SCAN+rVV10 relaxation of a molecule in our DFT code, with the learned potential PET-MAD choosing the steps (8 atoms): 16 s on 8 vCPUs (AMD EPYC).", "r²SCAN+rVV10 single point of a molecule in our DFT code, with a search for lower electronic states (8 atoms): 25 s on 8 vCPUs (AMD EPYC).", "r²SCAN+rVV10 search for saddles and their ends in our DFT code, with the learned potential PET-MAD choosing the steps (152 atoms): 43,493 s on 16 vCPUs (Intel Xeon).", "search for the lowest product with the learned potential PET-MAD and D3(BJ) (152 atoms): 411 s on 16 vCPUs (Intel Xeon).", "rev-vdW-DF2 single point in our DFT code, with a search for lower electronic states, 2 runs (144 to 152 atoms): 398 to 560 s each on 16 vCPUs (AMD EPYC, AMD EPYC 9755).", "RPBE single point in our DFT code, with a search for lower electronic states, 2 runs (144 to 152 atoms): 631 to 1,268 s each on 16 vCPUs (AMD EPYC 9755, Intel Xeon).", "HSE06-D3(BJ) single point in our DFT code, with a search for lower electronic states (152 atoms): 47 s on one H100.", "rev-vdW-DF2 single point of a molecule in our DFT code, with a search for lower electronic states (8 atoms): 11 s on 8 vCPUs (AMD EPYC).", "RPBE single point of a molecule in our DFT code, with a search for lower electronic states (8 atoms): 6 s on 8 vCPUs (AMD EPYC).", "HSE06-D3(BJ) single point of a molecule in our DFT code, with a search for lower electronic states (8 atoms): 13 s on 8 vCPUs (AMD EPYC).", "HSE06-D3(BJ) single point in our DFT code, with a search for lower electronic states (144 atoms): 1,194 s on 32 vCPUs (Intel Xeon).", "rev-vdW-DF2 single points on 3 structures in our DFT code, with a search for lower electronic states (152 atoms): 2,832 s on 16 vCPUs (Intel Xeon).", "RPBE single points on 3 structures in our DFT code, with a search for lower electronic states (152 atoms): 1,113 s on 16 vCPUs (Intel Xeon).", "HSE06-D3(BJ) single points on 3 structures in our DFT code, with a search for lower electronic states (152 atoms): 119 s on one H100.", "r²SCAN+rVV10 force constants by finite differences in our DFT code, 4 runs (144 to 152 atoms): 5,470 to 10,084 s each on 16 vCPUs (AMD EPYC, Intel Xeon).", "r²SCAN+rVV10 force constants by finite differences in our DFT code (8 atoms): 80 s on 8 vCPUs (AMD EPYC)."]}